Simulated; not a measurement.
{"formula": "ZnGa2Se2S2", "space_group": "C2", "property": "Seebeck coefficient against doping and temperature", "of": {"carriers": "holes"}, "method": {"name": "Boltzmann equation at a constant relaxation time, on HSE06's bands with spin–orbit coupling, as our own script fitted them to its levels and r²SCAN's", "program": "The DFT code and BoltzTraP2 26.3.1", "known_error": "In our only tests with gaps over 1 eV in r²SCAN, on three oxides and TiCoSb, whose gaps reach 2.2 eV, it fell short of all 14 measured coefficients, typically by a third."}, "notes": ["BoltzTraP2 interpolated the bands from 386 k-points that symmetry leaves distinct, and misses further points near the edges by about 1 meV.", "Each mass is that of one parabolic band with as many holes and the same conductivity or Seebeck coefficient.", "The values without an axis are for grains of all orientations side by side. In so low a symmetry the axes are the conductivity's principal ones, which are found anew at each doping and temperature.", "While one sign of carrier conducts, the coefficient depends on how the relaxation time changes with energy, and not on its length. The second set of values has scattering in proportion to the density of states, which in doped crystals missed measurements by more, nearly always falling short, and sometimes had the wrong sign.", "Doping only moves the Fermi level in the static crystal's bands, which is crude at 10²¹ per cm³. Phonon drag and polarons are left out, and whether the crystal can be so doped or so heated isn't calculated.", "The remaining notes are on the crystal's structure and ground state.", "The gap in r²SCAN is typically 20 to 30% too narrow, by our tests."], "structure": {"cell": {"a": 7.623, "b": 10.638, "c": 5.431, "beta": 134.11}, "sites": [["Zn", "2a", 0, 0, 0], ["Ga", "2a", 0, 0.4975, 0], ["Ga", "2b", 0, 0.7401, 0.5], ["Se", "4c", 0.2324, 0.3619, 0.4951], ["S", "4c", 0.2434, 0.6241, -0.0026]], "relaxed_in": "r²SCAN", "starting_structure": "a calculated one from the Open Quantum Materials Database"}, "values": {"net_doping_per_cm3": [1e+18, 1e+19, 1e+20, 1e+21], "seebeck_coefficient_microvolt_per_K": {"300 K": [480, 288, 136, 73], "600 K": [629, 433, 253, 126], "900 K": [716, 519, 327, 164]}, "seebeck_coefficient_with_scattering_by_density_of_states_microvolt_per_K": {"300 K": [390, 201, 57, 15], "600 K": [510, 314, 136, 42], "900 K": [592, 394, 206, 73]}, "seebeck_coefficient_by_axis_microvolt_per_K": {"best conducting": {"300 K": [478, 286, 132, 74], "600 K": [623, 427, 247, 123], "900 K": [708, 510, 319, 155]}, "second": {"300 K": [488, 297, 144, 65], "600 K": [633, 437, 254, 121], "900 K": [718, 521, 329, 166]}, "third": {"300 K": [479, 291, 158, 92], "600 K": [678, 482, 305, 163], "900 K": [776, 579, 386, 210]}}, "conductivity_over_relaxation_time_1e18_per_ohm_m_s": {"300 K": [0.046, 0.45, 3.8, 28], "600 K": [0.035, 0.35, 3.3, 27], "900 K": [0.029, 0.29, 2.8, 25]}, "conductivity_over_relaxation_time_by_axis_1e18_per_ohm_m_s": {"best conducting": {"300 K": [0.1, 0.98, 8.2, 57], "600 K": [0.074, 0.74, 6.9, 54], "900 K": [0.06, 0.6, 5.8, 49]}, "second": {"300 K": [0.029, 0.28, 2.5, 19], "600 K": [0.023, 0.23, 2.2, 18], "900 K": [0.02, 0.19, 1.9, 16]}, "third": {"300 K": [0.0078, 0.075, 0.64, 8.0], "600 K": [0.0072, 0.072, 0.72, 8.2], "900 K": [0.0078, 0.078, 0.79, 8.5]}}, "fermi_level_below_the_valence_band_top_eV": {"300 K": [-0.08, -0.01, 0.07, 0.23], "600 K": [-0.23, -0.11, 0.02, 0.2], "900 K": [-0.42, -0.24, -0.05, 0.17]}, "conductivity_mass_in_electron_masses": {"300 K": [0.61, 0.63, 0.74, 1.0], "600 K": [0.81, 0.81, 0.86, 1.1], "900 K": [0.97, 0.97, 1.0, 1.1]}, "seebeck_mass_in_electron_masses": {"300 K": [0.9, 0.93, 1.1, 2.5], "600 K": [1.4, 1.4, 1.6, 2.4], "900 K": [1.9, 1.9, 2.0, 2.3]}, "highest_power_factor_over_relaxation_time_1e10_W_per_m_K2_s": {"300 K": 15, "600 K": 42, "900 K": 66}, "doping_at_that_power_factor_per_cm3": {"300 K": 1e+21, "600 K": 1e+21, "900 K": 1e+21}, "seebeck_coefficient_at_that_power_factor_microvolt_per_K": {"300 K": 73, "600 K": 126, "900 K": 164}, "with_a_coefficient_of_at_least_100_microvolt_per_K": {"highest_power_factor_over_relaxation_time_1e10_W_per_m_K2_s": {"300 K": 9.0}, "doping_at_that_power_factor_per_cm3": {"300 K": 3e+20}, "seebeck_coefficient_at_that_power_factor_microvolt_per_K": {"300 K": 100}}, "gap_of_these_bands_eV": 2.8}, "ground_state": {"method": "r²SCAN", "program": "dft", "energy_above_hull_meV_per_atom": 6, "magnetic_order": "none"}, "notes_on_the_results": {"notes": ["The bands are r²SCAN's, corrected by a fit to HSE06's own levels at 48 k-points. Near the edges the fit misses a point that is left out of it by about 2 meV, on average.", "The bands have a gap of 2.80 eV, against a gap of 2.28 eV in r²SCAN with spin–orbit coupling.", "Within 0.3 eV of their top, the valence bands have maxima at Γ (one valley), at Γ (one valley, 0.15 eV lower) and at the zone-boundary point k = (1, 0, −0.5) (one valley, in one spin–orbit branch, 0.27 eV lower). Here k is in the reciprocal axes of the conventional cell. Valleys with a barrier of under 15 meV between them count as one. Where the coupling parts the spins, a valley that is named for a point may lie beside it.", "The highest power factor is sought among the dopings of 10¹⁷ to 10²¹ per cm³ that give the coefficient the carriers' own sign, and leave the Fermi level within 0.5 eV of the gap. At 300, 600 and 900 K it is still rising at one of those limits. At 300 K its coefficient is under 100 μV/K in size, so the carriers' own conduction of heat would leave a poor thermoelectric."]}, "run_times": {"this_property": ["r²SCAN+SOC single point with band energies, 7 runs (7 atoms, 75 k-points): from 5 s (bands at 5 k-points) to 44 s (bands at 127 k-points) on 16 vCPUs, summing to 2.6 min.", "Gaussian-process model of a hybrid's correction to the bands, 3 runs: 2 to 3 s each on 4 vCPUs (AMD EPYC), summing to 7 s.", "HSE06+SOC single point with band energies, 2 runs (7 atoms, 36 k-points, light settings): 74 s (bands at 15 k-points) and 4.0 min (bands at 19 k-points) on 16 vCPUs (Intel Xeon).", "BoltzTraP2, band interpolation and Boltzmann transport (7 atoms, 12 bands, 386 irreducible k-points): 38 s on 4 vCPUs (AMD EPYC).", "BoltzTraP2, band interpolation and search for valleys (7 atoms, 12 bands, 386 irreducible k-points): 36 s on 4 vCPUs (AMD EPYC).", "Together these used 2.2 vCPU-hours."]}}